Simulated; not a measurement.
{"formula": "CuZrVS4", "space_group": "Imma", "property": "relaxed structure and formation energy", "method": {"name": "r²SCAN", "program": "dft", "known_error": "On magnetic metals in our tests, it missed measured formation enthalpies by 0.08 eV per atom and volumes by 2% on average. Its competing phases and elements may have used any of our builds. Put on one zero, their energies agreed within 0.13 meV per atom in nine of ten, but about one magnetic run in fifty ended in another state."}, "notes": ["A learned potential took the relaxation's first steps, and DFT finished it. No distortion of lower symmetry was looked for, except any that an order of spins or orbitals brings, so the crystal may be unstable against one.", "The hull is built from a list of measured and predicted phases of these elements, in the same method. Most of those were relaxed by a learned potential and then loosely by DFT, which in a few left the potential's cell as it was.", "In our tests the cohesive energies of 22 transition metals missed by 0.4 eV per atom on average, and a compound carries its elements' errors in proportion.", "The states at the Fermi level are averaged over about 0.1 eV.", "A label such as S1 counts that element's sites, in the structure's order.", "Our list of phases has no other structure of this formula, so none was compared.", "The relaxed crystal is itself among the listed phases, one from the Materials Project.", "Without a U, r²SCAN can turn an insulating sulfide or selenide with moments into a metal, as r²SCAN did GaV₄S₈ in our tests, though most such metals had no gap in HSE06 either.", "r²SCAN can give a metal moments that are too large, or that the real one lacks, and can choose the wrong order."], "structure": {"cell": {"a": 7.256, "b": 7.287, "c": 9.975}, "sites": [["Cu", "4e", 0, 0.25, 0.633], ["Zr", "4a", 0, 0, 0], ["V", "4c", 0.25, 0.25, 0.25], ["S", "8h", 0, 0.0215, 0.2549], ["S", "8i", 0.2476, 0.25, 0.0042]], "relaxed_in": "r²SCAN", "before_relaxation": {"source": "a calculated one from the Alexandria database", "space_group": "Imma", "cell": {"a": 7.237, "b": 7.28, "c": 10.071}, "sites": [["Cu", "4e", 0, 0.25, 0.632], ["Zr", "4a", 0, 0, 0], ["V", "4c", 0.25, 0.25, 0.25], ["S", "8h", 0, 0.0216, 0.2546], ["S", "8i", 0.2495, 0.25, 0.0061]]}}, "values": {"formation_energy_eV_per_atom": -1.295, "energy_above_hull_meV_per_atom": 8, "cohesive_energy_eV_per_atom": 5.02, "band_gap_eV": 0.0, "states_at_fermi_level_per_eV_per_atom": 0.32, "unenhanced_sommerfeld_coefficient_mJ_per_K2_per_mol_of_atoms": 0.75, "density_g_per_cm3": 4.21, "volume_Å3_per_atom": 18.84, "magnetic_order": "ferromagnetic", "kind_of_order_is_decided_in_this_method": true, "net_moment_μB_per_formula_unit": 2.0, "dimensions_of_bonding": 3, "is_polar": false, "nearest_neighbours_Å": {"Cu–S": 2.27, "V–S": 2.45, "Zr–S": 2.55}, "neighbours": {"Cu": "4 S (2 at 2.27 and 2 at 2.29 Å) [CuS₄ tetrahedron, angles 106 to 121°]", "Zr": "6 S (2 at 2.55 and 4 at 2.56 Å) [ZrS₆ octahedron, angles 87 to 93°]", "V": "6 S (2 at 2.45 and 4 at 2.46 Å) [VS₆ octahedron, angles 85 to 95°]", "S1": "1 Cu at 2.27 Å, 2 V at 2.46 Å and 1 Zr at 2.55 Å", "S2": "1 Cu at 2.29 Å, 1 V at 2.45 Å and 2 Zr at 2.56 Å"}, "shortest_distances_of_other_pairs_Å": {"Zr–V": 3.58, "V–V": 3.63, "Zr–Zr": 3.64}, "lowest_mixture_of_other_formulas": [{"formula": "CuZr4S8", "space_group": "F-43m", "share_of_atoms": 0.464, "formation_energy_eV_per_atom": -1.664, "structure_is_from": "the Materials Project"}, {"formula": "Cu3VS4", "space_group": "P-43m", "share_of_atoms": 0.286, "formation_energy_eV_per_atom": -0.718, "structure_is_from": "the Materials Project"}, {"formula": "V3S4", "space_group": "C2/m", "share_of_atoms": 0.25, "formation_energy_eV_per_atom": -1.304, "structure_is_from": "the Materials Project"}], "energy_above_that_mixture_meV_per_atom": 8}, "notes_on_the_results": {"notes": ["Through its 4 S, Cu shares corners with 6 Zr and 6 V. Through its 6 S, Zr shares edges with 2 Zr and 4 V, and corners with 6 Cu. Through its 6 S, V shares edges with 4 Zr and 2 V, and corners with 6 Cu.", "The formation energy is relative to fcc Cu, ω-Zr (lower in r²SCAN than its usual form), bcc V and orthorhombic S₈."]}, "run_times": {"relaxation_and_ground_state": ["The learned potential PET-OMat, first guess at the structure, which DFT may not use (14 atoms): 11 s on 4 vCPUs (AMD EPYC).", "r²SCAN single point, 4 runs (14 atoms): from 12 s (5×5×5 k-mesh, light settings) to 24 s (128 k-points, spin-polarised, light settings) on 4 vCPUs (AMD EPYC), summing to 75 s.", "r²SCAN single point, 17 runs (spin-polarised): from 10 s (14 atoms, 192 k-points, light settings) to 2.3 min (56 atoms, 96 k-points) on 16 vCPUs (AMD EPYC), summing to 14 min.", "r²SCAN relaxation, 4 runs (spin-polarised): from 17 s (14 atoms, 144 k-points, 6 steps) to 2.0 min (56 atoms, 36 k-points, 5 steps) on 16 vCPUs (AMD EPYC), summing to 5.3 min.", "r²SCAN single point with band energies, 2 runs (14 atoms, 384 k-points, spin-polarised): 23 s (bands at 4 k-points) and 44 s (bands at 153 k-points) on 16 vCPUs (AMD EPYC).", "Together these used 5.4 vCPU-hours."]}}